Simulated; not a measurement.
{"material": "amorphous Si₂Sm₂O₇ on GaN", "family": "amorphous insulators on GaN and silicon carbide", "design": {"channel": "GaN", "host": "Si", "guest": "Sm", "share": 0.5, "nitrogen": 0}, "what": "one cell of amorphous Si₂Sm₂O₇", "formula": "Sm20O70Si20", "method": "Quenched from the melt with the learned potential PET-MAD, which also gave the vibrations, and relaxed with its cell in r²SCAN (our DFT code). The gap with vibrations is from one snapshot, so its difference from the gap at rest is noisy. A gap is at Γ. It passes over one filled level for every 20 anions, and up to as many empty ones that are spread over fewer than ten atoms. The optical permittivity is from r²SCAN in VASP.", "check_against_measurements": {"summary": "Barriers for holes were compared with 18 photoemission values from three groups, mostly of simple oxides on GaN. A change of insulator within one group's values was 0.63 eV off, against 1.03 eV for predicting no change, but among the metal oxides alone it was hardly better than predicting no change. Barriers for electrons failed the same check (1.6 eV off, no better than no change), and oxynitrides, the interface's own dipole and the other properties are unchecked.", "properties": {"barrier for holes": {"bar": "missed, with an error in a change of 0.63 eV, where 0.5 was allowed and predicting no change gives 1.03", "least_change_taken_as_resolved": "0.65 eV"}}, "failed": {"barrier for electrons": "an error in a change of 1.63 eV, against a bar of 0.50 and 1.60 for predicting no change"}}, "known_limit": "Against 12 measured cases on GaN and SiC, ten of this method's conduction edges were within about 0.8 eV, as often high as low. MgO's was about 3 eV too low, and that of an oxide of Al and Ti 1.5 eV too high. So a change in the barrier for electrons between insulators was no better than predicting none. Where our DFT code holds a lanthanide's 4f shell in the core, it uses pslibrary's PAW files with an added f projector. That projector was set by agreement with VASP, so a repeat in VASP isn't wholly independent.", "caveats": ["The learned potential treated Sm as Y. DFT has Sm with its 4f shell in the core, so the edges leave out any 4f levels.", "By our own rule, a cell is partly crystallised if its cations' strongest Bragg peak is over half a perfect crystal's. Glassy ones have 0.15 to 0.4 of it, and some lie between.", "The hybrid's gaps of these glasses can miss those of real films by about 2 eV either way. Silica's is 9.9 eV against a measured 8.9 (Afanas'ev and Stesmans, 2000), and MgO's barriers on GaN are 2.3 eV for holes and 0.1 for electrons, against a measured 1.2 and 2.8 (Supardan and colleagues, 2019)."], "quench_ps": 13.8, "partly_crystallised": false, "density_g_cm3": 4.911, "optical_permittivity_zz": 3.011, "gap_ev": {"r2scan": 4.85, "hse06": 5.903, "dielectric_dependent_pbe0": 7.418, "dielectric_dependent_pbe0_with_vibrations": 7.236}, "cations": {"Si": {"anions_around": 4.0, "median_bond_angstrom": 1.626}, "Sm": {"anions_around": 6.75, "median_bond_angstrom": 2.405}}, "largest_force_left_ev_angstrom": 0.043, "structure_from_learned_potential": {"lattice_angstrom": [[11.705, 0.0, 0.0], [0.0, 11.705, 0.0], [0.0, 0.0, 11.705]], "sites_fractional": [["Si", 0.4473, 0.1248, 0.3014], ["O", 0.4448, 0.2559, 0.9118], ["O", 0.0391, 0.068, 0.9576], ["Si", 0.4137, 0.3489, 0.8136], ["O", 0.3601, 0.8889, 0.157], ["O", 0.1511, 0.4443, 0.2875], ["O", 0.5049, 0.7811, 0.0172], ["Sm", 0.7121, 0.2596, 0.206], ["O", 0.7393, 0.4441, 0.7074], ["O", 0.3226, 0.6861, 0.8511], ["O", 0.2247, 0.8615, 0.3145], ["O", 0.4676, 0.5554, 0.5094], ["O", 0.6792, 0.6627, 0.5364], ["O", 0.0488, 0.2507, 0.3299], ["Sm", 0.7915, 0.126, 0.699], ["Si", 0.6959, 0.2766, 0.4896], ["Sm", 0.1571, 0.8141, 0.1257], ["O", 0.3749, 0.2887, 0.6949], ["Si", 0.3194, 0.0324, 0.7355], ["Sm", 0.6068, 0.5344, 0.397], ["O", 0.5834, 0.8924, 0.1859], ["Si", 0.6832, 0.894, 0.7354], ["Si", 0.8284, 0.2681, 0.9584], ["O", 0.0592, 0.4862, 0.7465], ["Sm", 0.9151, 0.6211, 0.2277], ["O", 0.8609, 0.2264, 0.8335], ["O", 0.4412, 0.551, 0.081], ["O", 0.6085, 0.4219, 0.1414], ["O", 0.8891, 0.589, 0.8541], ["Sm", 0.925, 0.4156, 0.6249], ["Sm", 0.3051, 0.3257, 0.3144], ["O", 0.0692, 0.6439, 0.3457], ["O", 0.793, 0.8088, 0.7482], ["O", 0.0703, 0.2648, 0.6351], ["Si", 0.5848, 0.8052, 0.2988], ["Si", 0.0215, 0.3907, 0.3338], ["O", 0.2107, 0.6331, 0.1654], ["Sm", 0.2191, 0.7336, 0.6867], ["O", 0.2475, 0.0758, 0.8528], ["O", 0.8786, 0.6183, 0.6063], ["O", 0.1748, 0.8902, 0.9571], ["Sm", 0.5817, 0.1246, 0.9014], ["Si", 0.4846, 0.8964, 0.0908], ["O", 0.0952, 0.5835, 0.9543], ["O", 0.5269, 0.4253, 0.7792], ["Si", 0.3348, 0.5333, 0.4957], ["Si", 0.4706, 0.4371, 0.1574], ["Sm", 0.6083, 0.6291, 0.0742], ["Sm", 0.4729, 0.1686, 0.5877], ["O", 0.617, 0.6756, 0.258], ["Si", 0.8031, 0.5406, 0.9525], ["O", 0.2919, 0.3991, 0.4885], ["O", 0.0021, 0.4285, 0.4628], ["Sm", 0.2075, 0.3874, 0.665], ["Sm", 0.7133, 0.6369, 0.723], ["Si", 0.0298, 0.5905, 0.8345], ["O", 0.7088, 0.2159, 0.0104], ["Sm", 0.0534, 0.8336, 0.3902], ["O", 0.0293, 0.0837, 0.1819], ["O", 0.8063, 0.6051, 0.0749], ["O", 0.1139, 0.8341, 0.564], ["O", 0.3674, 0.3506, 0.1212], ["O", 0.6709, 0.8648, 0.3822], ["O", 0.6836, 0.9658, 0.6181], ["O", 0.651, 0.1456, 0.4889], ["O", 0.9193, 0.2316, 0.0584], ["O", 0.5648, 0.1526, 0.2354], ["O", 0.6782, 0.5806, 0.9051], ["O", 0.2805, 0.0901, 0.6166], ["O", 0.5941, 0.3456, 0.5672], ["O", 0.471, 0.0022, 0.0022], ["O", 0.0729, 0.9758, 0.757], ["Sm", 0.3216, 0.1862, 0.0393], ["O", 0.2865, 0.5996, 0.3817], ["O", 0.5817, 0.7998, 0.7533], ["Sm", 0.0856, 0.0897, 0.5889], ["Sm", 0.2771, 0.5589, 0.9774], ["O", 0.3075, 0.8946, 0.7283], ["O", 0.8107, 0.6083, 0.3765], ["O", 0.8207, 0.4059, 0.9671], ["O", 0.8427, 0.1371, 0.3094], ["O", 0.425, 0.2084, 0.4108], ["O", 0.908, 0.0212, 0.602], ["O", 0.4207, 0.9971, 0.3514], ["O", 0.9979, 0.7997, 0.2043], ["O", 0.6283, 0.2295, 0.7423], ["O", 0.931, 0.433, 0.2412], ["O", 0.4525, 0.4463, 0.2953], ["Si", 0.3586, 0.8839, 0.3005], ["Si", 0.6282, 0.3649, 0.7048], ["O", 0.3363, 0.1517, 0.2208], ["O", 0.6969, 0.3518, 0.3745], ["O", 0.2632, 0.5731, 0.6093], ["O", 0.1507, 0.2328, 0.0581], ["Si", 0.129, 0.9952, 0.8814], ["O", 0.0565, 0.7118, 0.7717], ["Si", 0.9821, 0.1275, 0.3063], ["Si", 0.8132, 0.6768, 0.4959], ["Sm", 0.7755, 0.9908, 0.4524], ["Si", 0.1817, 0.5853, 0.2939], ["O", 0.4502, 0.7875, 0.3385], ["O", 0.8116, 0.2709, 0.5656], ["O", 0.6956, 0.9976, 0.8293], ["O", 0.3023, 0.4223, 0.8486], ["Si", 0.0371, 0.1576, 0.0632], ["O", 0.0234, 0.0346, 0.4019], ["O", 0.8757, 0.8051, 0.4841], ["Sm", 0.9582, 0.8401, 0.6689], ["Sm", 0.4316, 0.8302, 0.8516], ["O", 0.4552, 0.055, 0.755]]}, "structure_after_r2scan": {"lattice_angstrom": [[11.432, 0.09, 0.248], [0.09, 11.389, 0.894], [0.248, 0.894, 12.255]], "sites_fractional": [["Si", 0.4277, 0.1087, 0.3369], ["O", 0.4944, 0.2727, 0.9245], ["O", 0.0524, 0.1152, 0.9185], ["Si", 0.4446, 0.354, 0.8164], ["O", 0.3644, 0.9047, 0.1685], ["O", 0.1545, 0.3941, 0.2443], ["O", 0.4783, 0.8126, 0.0049], ["Sm", 0.6973, 0.2689, 0.2373], ["O", 0.7729, 0.4549, 0.7086], ["O", 0.335, 0.6891, 0.8312], ["O", 0.2242, 0.8107, 0.317], ["O", 0.3671, 0.607, 0.5284], ["O", 0.666, 0.658, 0.5425], ["O", 0.0515, 0.1774, 0.2656], ["Sm", 0.8912, 0.1648, 0.7018], ["Si", 0.733, 0.3417, 0.4736], ["Sm", 0.1356, 0.8182, 0.1291], ["O", 0.4099, 0.2786, 0.7209], ["Si", 0.2821, 0.0448, 0.674], ["Sm", 0.5472, 0.5632, 0.4275], ["O", 0.5961, 0.8655, 0.1591], ["Si", 0.6517, 0.9126, 0.7264], ["Si", 0.8416, 0.2691, 0.9912], ["O", 0.0705, 0.4797, 0.7677], ["Sm", 0.8671, 0.5707, 0.2689], ["O", 0.8326, 0.2108, 0.8804], ["O", 0.4451, 0.5965, 0.1405], ["O", 0.6143, 0.4467, 0.1568], ["O", 0.905, 0.6063, 0.8727], ["Sm", 0.9606, 0.4705, 0.6102], ["Sm", 0.2876, 0.3044, 0.4113], ["O", 0.0496, 0.5648, 0.3303], ["O", 0.7695, 0.8335, 0.7466], ["O", 0.0291, 0.2857, 0.6801], ["Si", 0.6062, 0.8113, 0.2916], ["Si", 0.041, 0.3107, 0.302], ["O", 0.2027, 0.6224, 0.1558], ["Sm", 0.2423, 0.7251, 0.6557], ["O", 0.2147, 0.0955, 0.781], ["O", 0.8664, 0.6559, 0.646], ["O", 0.1717, 0.9091, 0.9422], ["Sm", 0.6403, 0.1401, 0.9169], ["Si", 0.4817, 0.9108, 0.0853], ["O", 0.1152, 0.5627, 0.954], ["O", 0.5541, 0.4426, 0.7586], ["Si", 0.2514, 0.5391, 0.5007], ["Si", 0.4746, 0.4586, 0.1891], ["Sm", 0.6192, 0.6656, 0.0895], ["Sm", 0.539, 0.1673, 0.6058], ["O", 0.6665, 0.6809, 0.2851], ["Si", 0.8145, 0.5509, 0.9719], ["O", 0.2488, 0.4037, 0.5646], ["O", 0.0858, 0.2758, 0.4267], ["Sm", 0.1999, 0.3175, 0.7447], ["Sm", 0.6884, 0.6439, 0.7466], ["Si", 0.0465, 0.5851, 0.8425], ["O", 0.7296, 0.2133, 0.0664], ["Sm", 0.0357, 0.7585, 0.4013], ["O", 0.0275, 0.0322, 0.1304], ["O", 0.8207, 0.6007, 0.0874], ["O", 0.1082, 0.8572, 0.5405], ["O", 0.3896, 0.3901, 0.1171], ["O", 0.6563, 0.8989, 0.3624], ["O", 0.664, 0.006, 0.6113], ["O", 0.6959, 0.2149, 0.4406], ["O", 0.9663, 0.2469, 0.0515], ["O", 0.5299, 0.1459, 0.2425], ["O", 0.6844, 0.5988, 0.931], ["O", 0.2406, 0.127, 0.565], ["O", 0.621, 0.3842, 0.5612], ["O", 0.4893, 0.0444, 0.0271], ["O", 0.0091, 0.9864, 0.777], ["Sm", 0.3804, 0.2017, 0.095], ["O", 0.2604, 0.5231, 0.3682], ["O", 0.5539, 0.8076, 0.7286], ["Sm", 0.0942, 0.0572, 0.4683], ["Sm", 0.3, 0.5549, 0.9848], ["O", 0.2537, 0.9055, 0.6978], ["O", 0.8771, 0.6107, 0.4497], ["O", 0.8253, 0.4106, 0.9792], ["O", 0.8318, 0.1082, 0.2632], ["O", 0.4476, 0.1666, 0.4467], ["O", 0.9258, 0.0456, 0.5635], ["O", 0.3903, 0.9676, 0.3668], ["O", 0.9811, 0.7658, 0.221], ["O", 0.6699, 0.2367, 0.7295], ["O", 0.9155, 0.3689, 0.2727], ["O", 0.4599, 0.4225, 0.3234], ["Si", 0.3551, 0.8588, 0.3034], ["Si", 0.662, 0.3793, 0.6934], ["O", 0.3086, 0.1715, 0.2855], ["O", 0.7153, 0.4456, 0.3715], ["O", 0.1344, 0.6084, 0.5365], ["O", 0.2, 0.1894, 0.0471], ["Si", 0.1116, 0.0114, 0.8567], ["O", 0.0803, 0.7079, 0.7618], ["Si", 0.9661, 0.0695, 0.2454], ["Si", 0.8037, 0.6901, 0.5268], ["Sm", 0.7775, 0.0092, 0.4433], ["Si", 0.1665, 0.5339, 0.2659], ["O", 0.4678, 0.766, 0.3307], ["O", 0.8452, 0.3273, 0.5469], ["O", 0.6181, 0.9861, 0.8261], ["O", 0.3275, 0.4217, 0.8537], ["Si", 0.0693, 0.15, 0.0387], ["O", 0.991, 0.9658, 0.3463], ["O", 0.8513, 0.8239, 0.4943], ["Sm", 0.9556, 0.846, 0.672], ["Sm", 0.403, 0.8658, 0.8352], ["O", 0.4193, 0.0391, 0.6979]]}, "run_times": ["r²SCAN and HSE06 on the channel's crystal in our DFT code (4 atoms): 11 s on 16 vCPUs (Intel Xeon).", "melt, quench and vibrations of the glass with PET-MAD, 6 runs (110 atoms): 1,749 to 2,078 s each on 4 vCPUs (AMD EPYC).", "r²SCAN relaxation of the glass in our DFT code, 6 runs (110 atoms): 252 to 716 s each on 16 vCPUs (Intel Xeon).", "levels of the glass in our DFT code, once with HSE06 and twice with dielectric-dependent PBE0, 6 runs (110 atoms): 326 to 575 s each on 16 vCPUs (Intel Xeon).", "melt and quench of the insulator on the channel with PET-MAD, 10 runs (287 atoms): 1,503 to 2,145 s each on 16 vCPUs (AMD EPYC).", "r²SCAN relaxation of the stack in our DFT code, 10 runs (377 atoms): 416 to 1,631 s each on 16 vCPUs (Intel Xeon)."]}